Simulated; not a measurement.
{"material": "amorphous B₅₅C₄₅ at 1.719 g/cm³", "family": "covalent amorphous films", "design": {"base": "C", "second": "B", "second_percent": 55, "third": null, "third_percent": 0, "fourth": null, "fourth_percent": 0, "packing": 60}, "nominal_atomic_percent": {"B": 55.0, "C": 45.0}, "method": "One cell of this glass, which learned potentials quenched from the melt and DFT then relaxed. One cell's values scatter about the glass's. Springs hindered gas molecules from forming while it was hot, and where there is Si they also hinder any O from bonding to C or H. The density is an input. So fast a quench leaves far more dangling bonds than a real film has, and the composition may really crystallise or unmix. VASP then calculated the cells in r²SCAN+rVV10 at one k-point, without spin. A learned potential proposes how the ions follow a strain or a field, and directions in which it slides are pinned. That can leave one cell's modulus a fifth too high. The moduli are Voigt's averages, an upper bound. Neighbours are counted within 0.4 Å of the sum of their covalent radii but not across four-membered rings, and their means are over the atoms other than hydrogen. The mean bond length averages each kind of bond's median, and leaves out bonds to hydrogen. The formation energy is from the elements' crystals and molecules, with no correction. The electrons' responses are plain r²SCAN's. The spectrum is of independent electrons on a finer mesh, with the empty bands raised by HSE06's shift. The index is at 633 nm, from ε∞ in a finite field, with that spectrum's dispersion.", "check_against_measurements": {"summary": "Against measurements on deposited films, at their measured densities, this method's mean error, and its root-mean-square error in a change, were: Young's modulus 15% high and 31% (9 cases, and 4 with no value); index 31% high and 76% (10 cases, and 7 with no value); dielectric constant κ 4% low and 23% (13 cases, and 1 with no value). Over amorphous materials of all sorts, they were 1% high and 2% for 50 bond lengths, and 1% high and 13% for 53 coordination numbers. The index did no better than predicting no change. No formation energy or thermal conductivity was compared.", "properties": {"Young's modulus": {"bar": "missed, with an error in a change of 31%, against a bar of 22% and 143% for predicting no change", "least_change_taken_as_resolved": "37%"}, "dielectric constant κ": {"bar": "missed, with an error in a change of 23%, against a bar of 15% and 40% for predicting no change", "least_change_taken_as_resolved": "27%"}, "mean bond length": {"bar": "missed, with an error in a change of 2.7% among films, against a bar of 2% and 22% for predicting no change", "least_change_taken_as_resolved": "4%"}, "mean coordination number": {"bar": "missed, with an error in a change of 13% (15% among films), against a bar of 10% and 69% for predicting no change", "least_change_taken_as_resolved": "17%"}}, "failed": {"refractive index": "an error in a change of 76%, against a bar of 3.5% and 18% for predicting no change"}}, "atoms_in_the_cell": {"B": 54, "C": 44}, "density_g_per_cm3": 1.719, "mean_coordination": 3.816, "mean_bond_length_angstrom": 1.646, "formation_energy_ev_per_atom": 0.418, "pressure_gpa": -5.564, "failures": ["It gave no elastic constants. The learned potential, which proposes the ions' moves, kept sliding into other minima."], "structure_from_the_learned_potential": {"cubic_cell_side_angstrom": 10.242, "positions_angstrom": {"B": [[7.394, 8.671, 1.543], [5.368, 3.521, 5.709], [10.215, 1.186, 4.085], [1.564, 8.772, 5.548], [0.715, 6.033, 2.576], [9.894, 1.064, 8.834], [7.4, 3.768, 6.182], [3.069, 3.384, 7.298], [0.497, 0.986, 5.62], [6.523, 6.912, 8.066], [0.863, 2.308, 6.99], [0.175, 0.989, 2.526], [0.354, 7.342, 3.807], [1.975, 6.648, 1.635], [7.637, 5.876, 5.839], [7.588, 1.145, 1.986], [1.916, 4.123, 5.16], [9.403, 7.062, 2.381], [3.507, 9.712, 2.89], [9.903, 9.268, 0.636], [0.182, 7.068, 6.533], [0.616, 4.375, 3.552], [8.867, 1.564, 3.019], [5.45, 3.568, 7.91], [9.119, 4.442, 4.154], [2.505, 8.054, 8.085], [3.678, 8.509, 0.88], [4.848, 5.207, 5.654], [0.678, 0.563, 0.965], [3.574, 4.847, 4.486], [1.298, 10.182, 7.832], [2.219, 1.708, 9.323], [3.352, 1.31, 1.527], [8.004, 2.946, 3.821], [1.483, 9.183, 0.326], [7.901, 0.799, 0.244], [9.451, 2.15, 6.107], [9.679, 4.782, 2.362], [7.983, 4.41, 2.48], [6.56, 4.419, 3.781], [1.083, 5.817, 4.366], [7.519, 2.541, 0.883], [6.091, 2.215, 2.045], [8.329, 6.047, 3.26], [1.596, 1.623, 3.394], [5.555, 0.136, 1.41], [8.882, 1.747, 7.71], [0.306, 8.412, 9.315], [9.234, 1.715, 1.28], [5.816, 6.361, 2.078], [8.296, 7.494, 10.024], [3.872, 2.147, 3.897], [5.545, 2.088, 10.077], [8.937, 3.389, 1.54]], "C": [[1.487, 8.407, 3.975], [6.932, 3.349, 7.6], [1.875, 7.482, 6.727], [4.437, 5.785, 1.804], [4.654, 2.787, 9.034], [10.054, 6.618, 5.113], [9.491, 0.548, 0.014], [8.87, 8.113, 1.262], [5.766, 7.713, 0.107], [7.096, 1.937, 9.677], [4.425, 7.996, 9.846], [7.062, 10.133, 1.232], [4.281, 6.426, 6.502], [5.94, 7.914, 1.636], [3.253, 5.863, 1.498], [6.923, 5.508, 2.724], [4.006, 7.693, 8.545], [1.768, 3.384, 6.5], [4.912, 7.01, 7.631], [1.627, 9.029, 8.909], [3.045, 3.504, 3.928], [9.14, 7.087, 7.572], [3.077, 1.017, 3.155], [7.619, 2.405, 8.366], [6.2, 2.859, 3.471], [1.136, 10.027, 6.293], [2.222, 8.215, 1.438], [4.914, 1.572, 1.202], [6.457, 4.79, 5.335], [1.687, 3.225, 3.535], [8.78, 5.926, 4.803], [2.841, 6.577, 6.121], [4.438, 3.978, 6.826], [3.344, 2.623, 8.704], [4.731, 9.141, 1.924], [9.376, 7.557, 8.912], [6.825, 7.294, 9.557], [5.258, 2.561, 4.463], [2.473, 5.757, 5.006], [2.137, 1.034, 0.504], [7.815, 6.628, 7.174], [8.576, 3.173, 5.313], [2.278, 8.727, 2.908], [1.044, 1.458, 8.313]]}}, "structure_relaxed_by_dft": {"cubic_cell_side_angstrom": 10.242, "positions_angstrom": {"B": [[7.467, 8.76, 1.53], [5.289, 3.489, 5.751], [0.042, 1.144, 4.024], [1.555, 8.623, 5.571], [0.751, 6.065, 2.497], [9.923, 1.454, 8.687], [7.266, 3.791, 6.415], [3.004, 3.433, 7.302], [0.456, 0.817, 5.613], [6.527, 6.853, 8.055], [1.181, 2.161, 6.882], [0.023, 0.982, 2.423], [0.368, 7.26, 3.789], [1.982, 6.74, 1.577], [7.674, 5.681, 5.808], [7.683, 1.268, 2.102], [1.859, 4.145, 5.008], [9.428, 6.911, 2.36], [3.55, 9.664, 2.9], [10.028, 9.214, 1.072], [0.148, 6.887, 6.465], [0.617, 4.355, 3.36], [8.869, 1.455, 3.261], [5.302, 3.848, 8.101], [9.091, 4.297, 3.836], [2.501, 7.927, 8.099], [3.729, 8.515, 0.876], [4.879, 5.185, 5.543], [0.489, 0.512, 0.831], [3.612, 4.846, 4.359], [1.25, 10.098, 7.82], [2.238, 1.621, 9.321], [3.316, 1.222, 1.493], [8.81, 2.744, 4.504], [1.743, 9.442, 0.281], [7.926, 1.025, 0.282], [9.653, 1.917, 6.451], [9.621, 4.998, 2.21], [7.842, 4.508, 2.093], [6.516, 4.308, 3.781], [1.115, 5.719, 4.304], [7.519, 2.728, 1.128], [5.915, 2.262, 2.095], [8.278, 5.994, 3.252], [1.594, 1.6, 3.211], [5.602, 0.179, 1.407], [8.573, 2.187, 7.658], [0.387, 8.154, 8.9], [9.283, 2.014, 1.192], [5.813, 6.45, 2.171], [8.373, 7.528, 9.96], [3.81, 2.109, 3.875], [5.46, 2.19, 10.127], [9.02, 3.657, 1.348]], "C": [[1.497, 8.336, 3.997], [6.796, 3.726, 7.879], [1.865, 7.363, 6.725], [4.386, 5.928, 2.019], [4.558, 2.953, 9.13], [10.058, 6.431, 5.056], [9.478, 1.071, 10.112], [8.948, 8.109, 1.252], [5.813, 7.694, 0.096], [7.027, 2.206, 9.877], [4.457, 7.933, 9.869], [7.149, 0.013, 1.304], [4.284, 6.304, 6.501], [6.015, 7.974, 1.625], [3.266, 5.96, 1.499], [6.863, 5.474, 2.726], [4.001, 7.584, 8.566], [1.8, 3.373, 6.346], [4.917, 6.909, 7.652], [1.592, 8.97, 8.932], [3.001, 3.484, 3.792], [9.119, 6.936, 7.488], [3.076, 0.98, 3.075], [7.477, 2.753, 8.585], [5.894, 2.91, 3.474], [1.107, 9.898, 6.287], [2.225, 8.315, 1.425], [4.852, 1.554, 1.175], [6.461, 4.655, 5.326], [1.686, 3.211, 3.297], [8.794, 5.691, 4.754], [2.856, 6.485, 6.088], [4.392, 4.017, 6.879], [3.258, 2.696, 8.74], [4.795, 9.16, 1.902], [9.387, 7.433, 8.813], [6.878, 7.31, 9.524], [5.122, 2.502, 4.546], [2.516, 5.751, 4.916], [2.181, 0.81, 0.425], [7.77, 6.509, 7.111], [8.445, 2.74, 6.078], [2.309, 8.725, 2.958], [1.154, 1.377, 8.23]]}}, "run_times": ["melt and quenches on learned NEPs in LAMMPS, and an anneal on PET-MAD-S 1.6, 6 runs (98 to 102 atoms): 3,216 to 5,613 s each on 4 vCPUs (AMD EPYC).", "r²SCAN+rVV10 relaxation in VASP, 4 runs (98 to 102 atoms): 411 to 1,648 s each on 16 vCPUs (AMD EPYC, Intel Xeon).", "r²SCAN response to a field in VASP (98 atoms): 959 s on 16 vCPUs (AMD EPYC).", "r²SCAN response to a field in VASP (again, by damped steps, as the Born charges had missed their sum rule) (98 atoms): 4,475 s on 16 vCPUs (AMD EPYC).", "a step, with no result: 374 s on 16 vCPUs (AMD EPYC).", "r²SCAN+rVV10 elastic constants in VASP, 3 runs (98 to 102 atoms): 977 to 1,977 s each on 16 vCPUs (AMD EPYC).", "HSE06 levels in VASP, 3 runs (98 to 102 atoms): 69 to 116 s each on 16 vCPUs (AMD EPYC).", "r²SCAN optical spectrum in VASP, 3 runs (98 to 102 atoms): 180 to 465 s each on 16 vCPUs (AMD EPYC, Intel Xeon).", "r²SCAN response to a field in VASP, with no result, 2 runs: 59 to 62 s each on 16 vCPUs (AMD EPYC).", "r²SCAN+rVV10 elastic constants in VASP, with no result: 226 s on 16 vCPUs (AMD EPYC)."]}